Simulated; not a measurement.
{"formula": "Sc12Cu6Sn", "space_group": "Im-3", "property": "Bader charges", "method": {"name": "r²SCAN, with Bader's analysis of the density", "program": "our DFT code", "known_error": "In our tests on over 100 crystals, our DFT code's and VASP's mean charges of an element differed by 0.01 e in the median, and by about 0.3 e at most, in perchlorates, where our DFT code's match a calculation with all the electrons."}, "notes": ["A Bader charge is not an oxidation state: in a salt it's usually smaller, and in an alloy it also counts how the atoms share the space.", "Our own script averages the atoms' charges, and gives any maximum of the density on a bond between two like atoms of a non-metal or metalloid to those atoms.", "Electrons between the atoms, as in an electride, count as an atom's unless the density has a maximum there.", "The values leave out spin–orbit coupling."], "values": {"mean_charges_e": {"Sc": 1.24, "Cu": -1.9, "Sn": -2.58}, "mean_basin_volumes_Å3": {"Sc": 14.8, "Cu": 25.7, "Sn": 43.3}, "electrons_outside_the_atoms_per_formula_unit": 0.86}, "structure": {"cell": {"a": 9.154}, "sites": [["Sc", "24g", 0, 0.1905, 0.295], ["Cu", "12e", 0.1287, 0, 0.5], ["Sn", "2a", 0, 0, 0]], "relaxed_in": "r²SCAN", "starting_structure": "a calculated one from the Alexandria database"}, "ground_state": {"method": "r²SCAN", "program": "our DFT code", "energy_above_hull_meV_per_atom": 44, "magnetic_order": "none"}, "notes_on_the_results": {"notes": ["The density has maxima away from the nuclei, whose 0.86 electrons per formula unit belong to no atom.", "The basins leave out 2% of the cell, where the density is under 0.001 electrons per bohr³ or belongs to no atom."]}, "run_times": {"this_property": ["Our DFT code, r²SCAN single point with Bader charges (19 atoms, 256 k-points): 85 s on 4 vCPUs (Intel Xeon)."]}}